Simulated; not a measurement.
{"formula": "Ti2Bi", "space_group": "I4/mmm", "property": "Bader charges", "method": {"name": "r²SCAN, with Bader's analysis of the density", "program": "our DFT code", "known_error": "In our tests on over 100 crystals, our DFT code's and VASP's mean charges of an element differed by 0.01 e in the median, and by about 0.3 e at most, in perchlorates, where our DFT code's match a calculation with all the electrons."}, "notes": ["A Bader charge is not an oxidation state: in a salt it's usually smaller, and in an alloy it also counts how the atoms share the space.", "Our own script averages the atoms' charges, and gives any maximum of the density on a bond between two like atoms of a non-metal or metalloid to those atoms.", "Electrons between the atoms, as in an electride, count as an atom's unless the density has a maximum there.", "The values leave out spin–orbit coupling.", "The remaining notes are on the crystal's structure and ground state.", "r²SCAN can give a metal moments that are too large, or that the real one lacks, and can choose the wrong order."], "caution": "The crystal's structure or ground state is in some doubt; see the notes after the results.", "values": {"mean_charges_e": {"Ti": 0.68, "Bi": -1.37}, "mean_basin_volumes_Å3": {"Ti": 14.7, "Bi": 35.3}}, "structure": {"cell": {"a": 4.326, "c": 13.818}, "sites": [["Ti", "4c", 0, 0.5, 0], ["Ti", "4e", 0, 0, 0.1314], ["Bi", "4e", 0, 0, 0.3507]], "relaxed_in": "r²SCAN", "starting_structure": "a calculated one from the Materials Project"}, "ground_state": {"method": "r²SCAN", "program": "our DFT code", "energy_above_hull_meV_per_atom": 0, "magnetic_order": "antiferromagnetic"}, "notes_on_the_results": {"notes": ["The remaining notes are on the crystal's structure and ground state.", "Learned potentials relaxed some other structures of this formula and put them higher, and DFT didn't calculate them, so one may still be lower."]}, "run_times": {"this_property": ["Our DFT code, r²SCAN single point with Bader charges (12 atoms, 420 k-points, spin-polarised): 25 s on 16 vCPUs (AMD EPYC)."]}}